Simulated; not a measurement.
{"formula": "Rb6Au3IBr2", "space_group": "C2/m", "property": "Mössbauer parameters", "of": {"nucleus": "197Au"}, "method": {"name": "r²SCAN+rVV10", "program": "dft", "known_error": "Those of linear gold(I) were 11 to 38% too small, and those of square-planar gold(III) up to 1.9 mm/s off, most of all where the measured one is near zero."}, "notes": ["Spin–orbit coupling is left out, which can move the gradients at and beside Au and I. In our tests it moved some heavy elements' by next to nothing, and Bi's in Bi₂Se₃ by over half.", "The line was fitted to shifts from −1.47 to +2.45 mm/s, so one outside that range may be further off.", "The remaining notes are on the crystal's structure and ground state.", "In our tests on compounds of Rh, Ir, Pd, Pt or Au with oxygen or a halogen, the gap in r²SCAN+rVV10 was typically 30 to 50% narrower than HSE06's, which may itself be too wide."], "values": {"sites": {"Au1": {"isomer_shift_mm_per_s": null, "quadrupole_splitting_mm_per_s": -0.12, "Vzz_1e21_V_per_m2": -1.15, "asymmetry": 0.25, "Vzz_axis": "at 58° to its shortest bond (to Rb)"}, "Au2": {"isomer_shift_mm_per_s": null, "quadrupole_splitting_mm_per_s": 0.07, "Vzz_1e21_V_per_m2": 0.6, "asymmetry": 0.46, "Vzz_axis": "at 51° to its shortest bond (to Rb)"}}}, "structure": {"cell": {"a": 21.398, "b": 4.886, "c": 9.842, "beta": 103.72}, "sites": [["Rb", "4i", 0.1673, 0, 0.0817], ["Rb", "4i", 0.1719, 0, 0.5893], ["Rb", "4i", 0.4972, 0, 0.2367], ["Au", "2a", 0, 0, 0], ["Au", "4i", 0.3364, 0, 0.6687], ["I", "2c", 0, 0, 0.5], ["Br", "4i", 0.3319, 0, 0.1644]], "relaxed_in": "r²SCAN+rVV10", "starting_structure": "a calculated one from the Alexandria database"}, "ground_state": {"method": "r²SCAN+rVV10", "program": "dft", "energy_above_hull_meV_per_atom": 65, "magnetic_order": "none"}, "notes_on_the_results": {"notes": ["The parameters are for atoms at rest. Velocities are for the γ ray of 77.3 keV. The splitting has the sign of eQVzz, for the ground level's tabulated quadrupole moment Q of +547 mb (Stone, IAEA, INDC(NDS)-0833, 2021). A site's number counts its element's sites in the structure's order.", "At Au1 the isomer shift comes out as +8.73 mm/s.", "At Au2 the isomer shift comes out as +8.44 mm/s.", "By Löwdin's projections in the DFT code, Au1's d orbitals hold 9.96 electrons, and dxy + dx²−y² − (dxz + dyz)/2 − dz² is 0.00, with z along the axis of Vzz; Au2's d orbitals hold 9.96 electrons, and dxy + dx²−y² − (dxz + dyz)/2 − dz² is 0.00, with z along the axis of Vzz. These counts move charge from anions to cations, so they compare only between sites with like neighbours, and to about 0.03 electron. A positive imbalance makes Vzz more positive, but uneven p orbitals, which aren't counted, often outweigh it.", "The isomer shift is against a source in Pt, from the density at the nucleus by a straight line that is fitted to the measured shifts of 12 sites. It misses those by nearly a fifth of their range, so the shift isn't given as a value."]}, "run_times": {"this_property": ["r²SCAN+rVV10 single point with electric field gradients (12 atoms, 96 k-points): 35 s on 4 vCPUs (Intel Xeon).", "r²SCAN+rVV10 single point (12 atoms, 96 k-points): 23 s on 16 vCPUs (Intel Xeon).", "Together these used 8.5 vCPU-minutes."]}}